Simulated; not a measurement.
{"material": "amorphous SiO₂/largely crystalline HfO₂ with an oxide layer of 75% Sc and 25% Mo", "family": "dipole layers between amorphous silica and largely crystalline hafnia", "design": {"dopant": "Sc", "codopant": "Mo", "share": 25}, "added_cations_1e14_per_cm2": {"Mo": 1.81, "Sc": 5.44}, "method": "Learned potentials made this structure. NEP89 quenched the two films, and PET-MAD relaxed them, and then, with every mass set to 25 u, melted the middle of the stack at 5000 K, held it at 3200 K for 4.5 ps, cooled it to 1400 K in 9 ps and then to 100 K, and relaxed it. r²SCAN at 500 eV (PAW, Γ point, dipole correction) then relaxed it for up to 12 steps, towards 0.12 eV/Å. Atoms tagged 0 stayed where the potentials put them, and those tagged 2 moved as one body. The undoped stacks' and crystalline oxides' values were calculated beforehand in the DFT code, with the same PAW files. A threshold shift is the vacuum step of a blank, which is the same stack with a layer of HfO₂, less this stack's.", "check_against_measurements": "This method missed its check: for six elements, differences between mean shifts were 0.32 V off, where 0.25 was allowed and predicting no change gives 0.44. That supports a large change's direction, and not its size. The other quantities are unchecked. No measured shift was compared for Mo. Measured with Sc alone, in other stacks: −0.05 V for a whole film of its oxide, with fixed charge taken out (Adachi et al., ECS Transactions 11(4), 157, 2007).", "limits": "There is no silicon channel, gate metal or fixed charge, and the layer was put at the interface by hand. The potentials have no explicit long-range electrostatics. PET-MAD's energies favour large dipoles more than r²SCAN's do, so it probably exaggerates differences between layers. The slab's free faces can set its gap. The melt's height is fixed by an assumed volume for each oxide, which the added thickness mostly repeats.", "note": "This is one small glass. Its step scatters from glass to glass by 0.6 to 1.2 V, depending on the layer, so only the mean of many is a prediction. A state's shares are as the DFT code divides it among the atoms, and another division would give other shares.", "zero_of_the_shifts": "The blank only adds HfO₂ to HfO₂, which should shift nothing, yet its vacuum step lies 0.26 ± 0.05 V from that of the stack with no layer, for an unknown cause. So the zero of these shifts is unsure by about that much, and those from the blank were mostly more negative than the measured ones. This layer's mean shift is negative from the blank and positive from the stack with no layer, so the calculation doesn't show which way it moves a threshold.", "threshold_shift_of_all_cells_V": {"mean": -0.052, "standard_error": 0.078, "cells": 125, "mean_from_the_stack_with_no_layer": 0.204}, "r2SCAN": {"vacuum_step_hafnia_less_silica_eV": -1.948, "slab_gap_eV": 3.005, "highest_filled_state_shares": {"O": 0.95, "Si": 0.03, "Hf": 0.01, "Sc": 0.02, "Mo": 0.0}, "lowest_empty_state_shares": {"O": 0.4, "Si": 0.01, "Hf": 0.02, "Sc": 0.05, "Mo": 0.52}, "threshold_shift_V": 0.253, "largest_force_left_eV_per_angstrom": 0.496, "dopants": {"Mo": {"effective_coordination_number": 3.94, "oxygen_bond_angstrom": 1.754, "share_of_its_oxygens_on_Si": 0.12, "share_of_its_oxygens_on_Hf": 0.38}, "Sc": {"effective_coordination_number": 5.08, "oxygen_bond_angstrom": 2.08, "share_of_its_oxygens_on_Si": 0.08, "share_of_its_oxygens_on_Hf": 0.79}}, "Si_O_Si_bridges": 45, "oxygens_on_one_Si": 6, "O_O_bonds": 0}, "structure_from_the_learned_potentials": {"cell_angstrom": [10.5, 10.5, 29.0], "elements": "O O O O O Si Si O O O O O O O Si O O Si O O O Si Si Si Si O O Si O O O Si O Si O O O O O O O Si O O O Si O Si O O Si Si O O Si O Si O O Si Si O O O Si O Si O O Si O Si O O O O Hf Hf O Hf Hf O O O O O O O O Hf O O Hf Hf O Hf O Hf Hf O O O Hf O Hf Hf O Hf O Hf O O O O Hf O Hf Hf O Hf O Hf O Hf O O O O O O O O O O O O O O O Hf Hf Hf O O O Sc Sc O Sc Sc Sc O Mo O O O O Mo Sc O O O O O O O O", "tags": "00010000110000011110000101110100111110010010011010111110110100111001111021121221221111122221212221111121122211212212122211121112221211222121211211111111111111111111111", "positions_angstrom": [[8.595, 2.858, 5.089], [7.49, 2.323, 7.399], [4.572, 2.184, 7.683], [3.939, 6.729, 11.723], [8.938, 7.068, 8.34], [7.246, 3.088, 5.99], [4.482, 1.883, 6.094], [7.182, 4.684, 6.272], [7.336, 3.763, 11.648], [3.617, 0.904, 9.566], [0.291, 10.341, 7.753], [3.583, 8.041, 5.637], [9.866, 8.601, 6.047], [5.073, 6.066, 6.201], [10.054, 2.414, 5.691], [9.928, 4.48, 11.433], [1.981, 5.025, 11.876], [5.012, 1.569, 9.107], [5.518, 2.754, 10.062], [5.875, 2.416, 5.41], [7.478, 7.368, 6.239], [3.532, 6.531, 6.241], [8.811, 2.454, 8.321], [3.98, 7.846, 12.884], [6.568, 6.095, 6.775], [8.62, 3.724, 9.296], [1.96, 9.826, 10.435], [5.818, 3.206, 11.582], [2.935, 6.519, 7.762], [3.493, 4.966, 9.762], [10.207, 0.818, 5.353], [3.209, 9.513, 6.224], [4.65, 4.243, 12.013], [10.049, 8.462, 11.431], [0.515, 9.23, 12.449], [1.244, 2.925, 16.551], [9.04, 1.154, 9.258], [2.65, 5.409, 5.427], [6.499, 6.269, 8.396], [6.116, 0.35, 9.284], [4.184, 0.282, 5.849], [2.167, 3.931, 5.968], [0.961, 5.509, 9.472], [8.343, 9.506, 7.866], [10.048, 2.59, 7.301], [7.617, 6.956, 9.334], [5.797, 1.982, 12.621], [9.527, 10.202, 8.763], [7.999, 5.988, 10.541], [0.786, 3.398, 5.265], [3.529, 5.214, 11.364], [1.908, 10.005, 12.116], [9.845, 9.248, 10.025], [4.465, 8.959, 9.987], [0.642, 5.492, 11.069], [2.064, 4.099, 7.603], [3.215, 9.838, 9.4], [2.209, 4.693, 18.589], [1.741, 9.798, 5.629], [8.466, 4.45, 10.73], [8.673, 8.107, 7.071], [3.147, 9.31, 7.827], [0.203, 6.997, 11.347], [5.461, 7.924, 13.481], [5.955, 9.529, 10.237], [3.262, 2.797, 5.564], [2.335, 5.307, 8.673], [6.995, 8.339, 9.922], [6.143, 9.96, 11.841], [5.932, 0.495, 13.167], [8.602, 8.331, 12.112], [0.245, 10.005, 6.163], [3.978, 2.733, 23.844], [0.355, 0.926, 18.397], [10.017, 6.186, 20.105], [1.536, 2.732, 23.905], [9.175, 0.825, 19.661], [2.685, 4.482, 23.479], [9.185, 7.982, 21.891], [1.238, 9.554, 18.215], [0.097, 6.231, 22.381], [9.226, 9.737, 23.841], [7.892, 2.645, 16.78], [4.238, 6.534, 16.622], [2.95, 7.372, 14.094], [5.14, 9.754, 20.286], [9.469, 5.006, 15.245], [9.225, 2.736, 23.843], [6.784, 2.734, 23.898], [2.684, 0.982, 23.478], [6.465, 0.984, 22.08], [4.818, 6.274, 20.047], [7.931, 4.483, 23.472], [5.878, 6.268, 18.189], [1.536, 9.73, 23.904], [0.099, 2.734, 22.375], [9.188, 0.99, 21.887], [1.292, 2.79, 18.676], [3.951, 1.14, 19.776], [7.884, 9.758, 20.125], [2.23, 10.071, 16.49], [9.841, 1.38, 15.379], [2.684, 7.98, 23.481], [5.204, 2.826, 20.189], [7.325, 8.566, 13.495], [5.347, 6.234, 22.371], [6.461, 4.484, 22.081], [7.932, 7.983, 23.473], [6.243, 10.029, 16.465], [6.341, 2.887, 18.157], [3.937, 0.984, 21.893], [10.342, 2.715, 20.252], [6.785, 6.234, 23.896], [3.978, 9.736, 23.85], [9.091, 8.097, 19.746], [3.936, 7.988, 21.894], [3.807, 8.2, 19.802], [7.934, 0.984, 23.47], [1.213, 0.983, 22.089], [0.1, 9.731, 22.374], [4.878, 4.366, 17.981], [8.915, 4.237, 19.777], [5.559, 0.95, 18.484], [5.347, 2.734, 22.372], [7.357, 0.074, 13.925], [2.583, 2.652, 20.24], [3.147, 1.84, 17.984], [1.211, 4.484, 22.093], [1.538, 6.231, 23.911], [3.98, 6.234, 23.847], [10.458, 9.64, 20.209], [6.786, 9.734, 23.899], [3.034, 4.687, 15.011], [2.159, 7.614, 18.873], [9.182, 4.49, 21.888], [3.934, 4.488, 21.891], [9.226, 6.233, 23.852], [7.435, 7.605, 18.668], [1.213, 7.978, 22.092], [4.423, 0.529, 16.155], [5.346, 9.735, 22.375], [6.552, 9.63, 18.514], [2.721, 9.991, 19.509], [6.463, 7.985, 22.082], [3.153, 1.82, 15.216], [0.819, 6.189, 18.379], [3.432, 3.26, 16.509], [7.434, 6.106, 13.591], [1.393, 1.014, 15.063], [9.79, 3.22, 16.252], [7.986, 0.748, 16.019], [5.306, 2.322, 16.377], [2.885, 6.323, 15.562], [10.095, 4.254, 18.148], [10.272, 8.075, 18.1], [5.025, 8.212, 18.231], [8.349, 0.088, 17.874], [8.136, 6.171, 15.152], [3.793, 4.315, 19.83], [3.288, 9.211, 12.468], [6.89, 5.849, 16.351], [1.335, 6.488, 16.364], [4.819, 0.112, 14.23], [7.913, 2.442, 19.524], [1.79, 0.776, 13.066], [8.439, 7.965, 15.139], [7.218, 4.845, 18.915]]}, "structure_after_r2SCAN": {"cell_angstrom": [10.5, 10.5, 29.0], "elements": "O O O O O Si Si O O O O O O O Si O O Si O O O Si Si Si Si O O Si O O O Si O Si O O O O O O O Si O O O Si O Si O O Si Si O O Si O Si O O Si Si O O O Si O Si O O Si O Si O O O O Hf Hf O Hf Hf O O O O O O O O Hf O O Hf Hf O Hf O Hf Hf O O O Hf O Hf Hf O Hf O Hf O O O O Hf O Hf Hf O Hf O Hf O Hf O O O O O O O O O O O O O O O Hf Hf Hf O O O Sc Sc O Sc Sc Sc O Mo O O O O Mo Sc O O O O O O O O", "tags": "00010000110000011110000101110100111110010010011010111110110100111001111021121221221111122221212221111121122211212212122211121112221211222121211211111111111111111111111", "positions_angstrom": [[8.595, 2.858, 5.089], [7.49, 2.323, 7.399], [4.572, 2.184, 7.683], [4.08, 6.664, 11.465], [8.938, 7.068, 8.34], [7.246, 3.088, 5.99], [4.482, 1.883, 6.094], [7.182, 4.684, 6.272], [7.373, 3.664, 11.582], [3.644, 0.843, 9.575], [0.291, 10.341, 7.753], [3.583, 8.041, 5.637], [9.866, 8.601, 6.047], [5.073, 6.066, 6.201], [10.054, 2.414, 5.691], [9.963, 4.498, 11.42], [2.016, 5.112, 11.859], [5.021, 1.513, 9.065], [5.559, 2.613, 10.094], [5.875, 2.416, 5.41], [7.478, 7.368, 6.239], [3.532, 6.531, 6.241], [8.811, 2.454, 8.321], [4.267, 7.655, 12.718], [6.568, 6.095, 6.775], [8.669, 3.735, 9.278], [2.08, 9.624, 10.436], [5.844, 3.149, 11.582], [2.935, 6.519, 7.762], [3.482, 4.817, 9.703], [10.207, 0.818, 5.353], [3.209, 9.513, 6.224], [4.653, 4.18, 11.959], [9.999, 8.537, 11.545], [0.63, 9.219, 12.487], [2.008, 2.488, 16.205], [9.024, 1.153, 9.249], [2.65, 5.409, 5.427], [6.499, 6.269, 8.396], [6.112, 0.287, 9.007], [4.184, 0.282, 5.849], [2.167, 3.931, 5.968], [0.992, 5.593, 9.489], [8.343, 9.506, 7.866], [10.048, 2.59, 7.301], [7.634, 6.93, 9.332], [5.817, 2.018, 12.737], [9.527, 10.202, 8.763], [7.988, 5.954, 10.532], [0.786, 3.398, 5.265], [3.558, 5.154, 11.276], [2.077, 9.834, 12.082], [9.819, 9.317, 10.106], [4.588, 8.937, 9.958], [0.641, 5.564, 11.078], [2.064, 4.099, 7.603], [3.302, 9.766, 9.391], [2.936, 4.171, 18.359], [1.741, 9.798, 5.629], [8.495, 4.434, 10.723], [8.673, 8.107, 7.071], [3.147, 9.31, 7.827], [0.104, 7.032, 11.382], [5.807, 7.659, 13.167], [6.076, 9.56, 10.094], [3.262, 2.797, 5.564], [2.335, 5.307, 8.673], [7.097, 8.34, 9.902], [6.341, 10.216, 11.556], [6.324, 0.528, 12.968], [8.625, 8.465, 12.367], [0.245, 10.005, 6.163], [4.731, 2.178, 23.5], [1.085, 0.393, 18.017], [10.763, 5.651, 19.796], [2.289, 2.177, 23.561], [9.916, 0.332, 19.275], [3.439, 3.927, 23.135], [9.939, 7.426, 21.547], [1.982, 9.007, 17.948], [0.85, 5.676, 22.037], [9.98, 9.182, 23.497], [8.651, 2.474, 16.536], [4.726, 5.944, 16.472], [3.453, 6.961, 13.991], [5.927, 9.197, 19.942], [10.04, 4.711, 14.857], [9.979, 2.181, 23.499], [7.538, 2.179, 23.554], [3.438, 0.427, 23.134], [7.219, 0.429, 21.736], [5.545, 5.736, 19.715], [8.685, 3.928, 23.128], [6.622, 5.731, 17.851], [2.289, 9.175, 23.56], [0.852, 2.178, 22.031], [9.941, 0.435, 21.543], [2.047, 2.27, 18.311], [4.681, 0.581, 19.44], [8.659, 9.229, 19.686], [3.0, 9.596, 16.272], [10.462, 1.156, 15.121], [3.438, 7.426, 23.137], [5.963, 2.23, 19.839], [7.375, 8.684, 13.875], [6.1, 5.679, 22.027], [7.214, 3.929, 21.737], [8.685, 7.428, 23.129], [6.992, 9.376, 15.954], [7.099, 2.372, 17.88], [4.691, 0.429, 21.549], [11.096, 2.174, 19.895], [7.538, 5.679, 23.552], [4.732, 9.181, 23.506], [9.838, 7.545, 19.411], [4.69, 7.433, 21.55], [4.586, 7.657, 19.451], [8.688, 0.429, 23.126], [1.967, 0.428, 21.745], [0.854, 9.176, 22.03], [5.625, 3.797, 17.68], [9.66, 3.712, 19.452], [6.179, 0.292, 18.025], [6.101, 2.178, 22.028], [7.809, 0.305, 13.659], [3.323, 2.077, 19.892], [3.933, 1.371, 17.628], [1.965, 3.929, 21.749], [2.291, 5.676, 23.567], [4.734, 5.679, 23.503], [11.202, 9.114, 19.864], [7.539, 9.18, 23.555], [3.759, 4.165, 14.653], [2.902, 7.103, 18.552], [9.936, 3.935, 21.544], [4.687, 3.933, 21.547], [9.98, 5.678, 23.508], [8.184, 7.073, 18.321], [1.967, 7.423, 21.748], [5.066, -0.012, 15.996], [6.1, 9.18, 22.031], [7.337, 9.087, 18.112], [3.473, 9.452, 19.223], [7.216, 7.43, 21.738], [3.95, 1.286, 14.962], [1.567, 5.649, 18.104], [4.313, 2.789, 16.125], [7.819, 5.593, 13.286], [2.026, 0.74, 14.932], [10.525, 3.022, 15.897], [8.603, 0.682, 15.628], [6.182, 1.748, 16.055], [3.461, 5.748, 15.304], [10.868, 3.77, 17.846], [11.0, 7.561, 17.777], [5.772, 7.695, 17.851], [8.906, -0.148, 17.492], [8.581, 5.75, 14.775], [4.538, 3.761, 19.502], [3.393, 8.981, 12.55], [7.371, 5.288, 16.01], [1.885, 5.737, 16.078], [5.515, -0.422, 14.007], [8.642, 1.936, 19.268], [2.146, 0.675, 12.939], [8.773, 7.528, 14.966], [7.948, 4.338, 18.641]]}, "run_times": ["melt and quench of 2 cells with the learned potential PET-MAD, 64 runs (167 atoms): 2,486 to 5,265 s each on 4 vCPUs (AMD EPYC, Intel Xeon).", "r²SCAN relaxation, 127 runs (167 atoms): 100 to 968 s each on 16 vCPUs (AMD EPYC, Intel Xeon).", "HSE06 single point, 4 runs (167 atoms): 435 to 449 s each on 16 vCPUs (AMD EPYC)."]}